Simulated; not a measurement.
{"formula": "Nb4V2Ga3N3", "space_group": "C2/c", "property": "magnetic ground state among collinear orders", "method": {"name": "r²SCAN", "program": "dft", "known_error": "On metals of V to Ni other than oxides and halides in our tests, it told rightly whether a magnet has a net moment or is an antiferromagnet in 82 of 96, made strong magnets' net moments 14% too large on average, and gave moments to 13 of 22 that have no magnetic order. Its competing phases and elements may have used any of our builds. Put on one zero, their energies agreed within 0.13 meV per atom in nine of ten, but about one magnetic run in fifty ended in another state."}, "notes": ["The moments are spins alone, and a site's is that within a sphere whose radius is about 0.4 of its atom's shortest bond.", "A label such as Nb2 counts that element's sites, in the structure's order.", "Plain r²SCAN's moments in the antiferromagnetic metals that we tested were about right where the measured ones are large, but 1 to 2 μB too high where those are about 2 μB or less. Plain r²SCAN also gives moments, small or large, to many metals that have no magnetic order."], "caution": "Some of these results are doubtful; see the notes after them.", "structure": {"cell": {"a": 9.155, "b": 5.281, "c": 13.577, "beta": 102.9}, "sites": [["Nb", "8f", 0.1136, 0.0839, 0.0919], ["Nb", "8f", 0.2194, 0.0838, 0.4081], ["V", "8f", 0.0556, 0.416, 0.9162], ["Ga", "4e", 0, 0.888, 0.25], ["Ga", "8f", 0.1523, 0.431, 0.2497], ["N", "4c", 0.25, 0.25, 0], ["N", "8f", 0.0803, 0.2591, 0.5001]], "relaxed_in": "r²SCAN", "starting_structure": "a calculated one from the Open Quantum Materials Database"}, "values": {"magnetic_order": "antiferromagnetic", "kind_of_order_is_decided_in_this_method": true, "net_moment_μB_per_formula_unit": 0.0, "site_moments_μB": {"Nb2": [0.05, -0.05, 0.02, -0.02], "V": [1.02, -1.02, 0.98, -0.98]}, "list_of_orders": [{"order": "the ground state's order (spins opposed in all of the V–V pairs at 2.75 Å, half at 4.10 Å and none at 4.43 Å)", "energy_meV_per_magnetic_atom": -28}, {"order": "spins opposed in all of the V–V pairs at 2.75 Å, none at 4.10 Å and none at 4.43 Å (0.8 μB on V)", "energy_meV_per_magnetic_atom": -16.4}, {"order": "spins opposed in all of the V–V pairs at 2.75 Å, all at 4.10 Å and none at 4.43 Å (0.7 μB on V)", "energy_meV_per_magnetic_atom": -13.9}, {"order": "spins opposed in none of the V–V pairs at 2.75 Å, all at 4.10 Å and none at 4.43 Å (0.6 μB on V)", "energy_meV_per_magnetic_atom": -11.0}, {"order": "parallel spins (0.4 μB on V)", "energy_meV_per_magnetic_atom": 0}]}, "ground_state": {"method": "r²SCAN", "program": "dft", "energy_above_hull_meV_per_atom": 99}, "notes_on_the_results": {"notes": ["By their coarse meshes of k-points, the list's energies can be several meV off.", "Spins are opposed in all of the V–V pairs at 2.84 Å. The pairs that N bridges at over 140° are V–N–V at 4.16 Å (180°), half opposed.", "This is the lowest state found from 13 collinear starts. The list's distances and energies, per V, are from rougher runs with fewer k-points, on the structure relaxed from parallel spins. With the two compared states relaxed and with the full k-points, this state lies 37 meV per V below parallel spins. The list leaves out further states, from −6.0 up."]}}